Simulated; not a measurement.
{"formula": "LiAgAl2Se4", "space_group": "I-4", "property": "relaxed structure and formation energy", "method": {"name": "r²SCAN", "program": "dft", "known_error": "On compounds other than oxides and halides in our tests, it missed measured formation enthalpies by 0.06 eV per atom and volumes by 1.6% on average. Its competing phases and elements may have used any of our builds. Put on one zero, their energies agreed within 0.13 meV per atom in nine of ten, but about one magnetic run in fifty ended in another state."}, "notes": ["A learned potential took the relaxation's first steps, and DFT finished it. No distortion of lower symmetry was looked for, except any that an order of spins or orbitals brings, so the crystal may be unstable against one.", "The hull is built from a list of measured and predicted phases of these elements, in the same method. Most of those were relaxed by a learned potential and then loosely by DFT, which in a few left the potential's cell as it was.", "In our tests the cohesive energies of 22 transition metals missed by 0.4 eV per atom on average, and a compound carries its elements' errors in proportion.", "A label such as Al1 counts that element's sites, in the structure's order.", "The formation energy is relative to bcc Li, fcc Ag, fcc Al and trigonal Se.", "Our list of phases has no other structure of this formula, so none was compared.", "r²SCAN puts Cu's and Ag's filled d levels too high, so such a compound's gap is typically 0.6 to 1.1 eV too narrow, and can close."], "values": {"formation_energy_eV_per_atom": -1.005, "energy_above_hull_meV_per_atom": 0, "cohesive_energy_eV_per_atom": 3.72, "band_gap_eV": 2.61, "gap_is_direct": false, "least_direct_gap_eV": 2.7, "density_g_per_cm3": 4.21, "volume_Å3_per_atom": 23.9, "magnetic_order": "none", "dimensions_of_bonding": 3, "is_polar": false, "nearest_neighbours_Å": {"Al–Se": 2.4, "Li–Se": 2.56, "Ag–Se": 2.66}, "neighbours": {"Li": "4 Se at 2.56 Å [LiSe₄ tetrahedron, angles 105 to 119°]", "Ag": "4 Se at 2.66 Å [AgSe₄ tetrahedron, angles 106 to 116°]", "Al1": "4 Se at 2.40 Å [AlSe₄ tetrahedron, angles 107 to 114°]", "Al2": "4 Se at 2.40 Å [AlSe₄ tetrahedron]", "Se": "2 Al at 2.40 Å, 1 Li at 2.56 Å and 1 Ag at 2.66 Å"}, "lowest_mixture_of_other_formulas": [{"formula": "AgAlSe2", "space_group": "I-42d", "share_of_atoms": 0.5, "formation_energy_eV_per_atom": -0.741, "structure_is_from": "the Materials Project"}, {"formula": "LiAlSe2", "space_group": "Pna2_1", "share_of_atoms": 0.5, "formation_energy_eV_per_atom": -1.265, "structure_is_from": "the Materials Project"}], "energy_above_that_mixture_meV_per_atom": -2}, "structure": {"cell": {"a": 5.94, "c": 10.84}, "sites": [["Li", "2a", 0, 0, 0], ["Ag", "2c", 0, 0.5, 0.25], ["Al", "2b", 0, 0, 0.5], ["Al", "2d", 0, 0.5, 0.75], ["Se", "8g", 0.2193, 0.2571, 0.6209]], "relaxed_in": "r²SCAN", "before_relaxation": {"source": "a calculated one, made by putting other elements into a structure from the Materials Project or the Crystallography Open Database and relaxing it with the learned potential PET-OMat", "space_group": "I-4", "cell": {"a": 5.973, "c": 10.976}, "sites": [["Li", "2a", 0, 0, 0], ["Ag", "2c", 0, 0.5, 0.25], ["Al", "2b", 0, 0, 0.5], ["Al", "2d", 0, 0.5, 0.75], ["Se", "8g", 0.2204, 0.2571, 0.6208]]}}, "notes_on_the_results": {"notes": ["Through its 4 Se, Li shares corners with 4 Ag and 8 Al. Through its 4 Se, Ag shares corners with 4 Li and 8 Al. Through its 4 Se, each Al shares corners with 4 Li, 4 Ag and 4 Al (Al–Se–Al 114°).", "The relaxed crystal is itself among the listed phases, one from OQMD.", "No moments survive from a start with parallel spins.", "The band gap is indirect, from a point near k = (0.04, 0.62, 0) to Γ. The least direct gap lies at Γ. Here k is in the reciprocal axes of the conventional cell."]}, "run_times": {"relaxation_and_ground_state": ["r²SCAN single point, 2 runs (8 atoms): 21 s (200 k-points) and 25 s (4×4×4 k-mesh, spin-polarised) on 4 vCPUs (Intel Xeon).", "r²SCAN relaxation (8 atoms, 4×4×4 k-mesh, 4 steps): 18 s on 4 vCPUs (Intel Xeon).", "r²SCAN single point with band energies, 2 runs (8 atoms, 4×4×4 k-mesh): 9 s (bands at 13 k-points) and 24 s (bands at 62 k-points) on 4 vCPUs (Intel Xeon).", "Together these used 6.5 vCPU-minutes."]}}